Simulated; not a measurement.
{"formula": "Cu2Au7Al2", "space_group": "C2/m", "property": "Bader charges", "method": {"name": "r²SCAN, with Bader's analysis of the density", "program": "our DFT code", "known_error": "In our tests on over 100 crystals, our DFT code's and VASP's mean charges of an element differed by 0.01 e in the median, and by about 0.3 e at most, in perchlorates, where our DFT code's match a calculation with all the electrons."}, "notes": ["Sites are numbered by element in the order of the structure's list, and are given only where an element's atoms differ by 0.05 e or more.", "A Bader charge is not an oxidation state: in a salt it's usually smaller, and in an alloy it also counts how the atoms share the space.", "Our own script averages the atoms' charges, and gives any maximum of the density on a bond between two like atoms of a non-metal or metalloid to those atoms.", "Electrons between the atoms, as in an electride, count as an atom's unless the density has a maximum there.", "The values leave out spin–orbit coupling."], "structure": {"cell": {"a": 5.512, "b": 8.051, "c": 8.755, "beta": 107.34}, "sites": [["Cu", "4g", 0, 0.245, 0], ["Au", "2c", 0, 0, 0.5], ["Au", "4i", 0.3198, 0, 0.1246], ["Au", "8j", 0.1642, 0.2508, 0.3224], ["Al", "4i", 0.1529, 0, 0.8181]], "relaxed_in": "r²SCAN", "starting_structure": "a calculated one from the Alexandria database"}, "values": {"mean_charges_e": {"Cu": 0.19, "Au": -0.61, "Al": 1.95}, "charges_of_unlike_sites_e": {"Au1": -0.48, "Au2": -0.89, "Au3": -0.51}, "mean_basin_volumes_Å3": {"Cu": 11.8, "Au": 21.3, "Al": 6.4}}, "ground_state": {"method": "r²SCAN", "program": "our DFT code", "energy_above_hull_meV_per_atom": 39, "magnetic_order": "none"}, "run_times": {"this_property": ["Our DFT code, r²SCAN single point with Bader charges (11 atoms, 480 k-points): 15 s on 16 vCPUs (AMD EPYC)."]}}